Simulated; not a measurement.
{"property": "core-level binding energies and their shifts (XPS)", "surface": "α-cristobalite SiO₂(101) with 4.9 single silanols per nm²", "species": "AlCl3 (aluminium trichloride), adsorbed whole. Its Al is bonded to 1 O of the surface. It accepts 2 hydrogen bonds.", "structure_from": "r²SCAN+rVV10 in our DFT code relaxed it, after a search with a learned potential. It's the lowest structure found in which the adsorbate stays whole, and its reactions, which may lead lower, weren't searched for. In that functional it lies at -1.72 eV from the clean slab and the free adsorbate.", "series": ["Core levels after adsorption of the methylaluminium chlorides on α-cristobalite SiO₂(101) with 4.9 single silanols per nm², changing the number of Cl", "Core levels after adsorption of compounds of Al on α-cristobalite SiO₂(101) with 4.9 single silanols per nm², changing the ligands", "Core levels after adsorption of the compounds MCl3 on α-cristobalite SiO₂(101) with 4.9 single silanols per nm², changing the central atom M", "Core levels after adsorption of AlCl3 on hydroxylated crystalline oxides, changing the oxide", "Core levels after adsorption of AlCl3 on hydroxylated SiO₂, changing its form and face", "Core levels after adsorption of AlCl3 on the metals, nitrides and oxides that meet in selective deposition, changing the surface", "Core levels after adsorption of AlCl3 on α-cristobalite SiO₂(101), changing how the surface is ended"], "slab": "The slab was cut from the bulk crystal, with two sheets of tetrahedra. Its lowest layers are held at the bulk's places, and their cut bonds are capped with H. Its top was annealed with the learned potential PET-MAD-S 1.6, and r²SCAN+rVV10 then chose among several forms. Here its cell has 64 O, 32 Si, 16 H, Al and 3 Cl in all, on 1.63 nm², which makes 0.61 of the added species per nm².", "definition": "A binding energy is the energy that takes one electron out of that atom's core shell, with the other electrons relaxed and the nuclei held, as in the main line of an X-ray photoelectron spectrum (XPS). It counts from the clean face's vacuum level, with the substrate's own lines held where they are on the clean face, as spectra are aligned in practice. A measured spectrum counts from the sample's Fermi level, and so lies several eV lower, so it's the distances between the lines here, the substrate's included, that compare with one. A shift is this line less the other, so that a positive one is a higher binding energy. Its initial-state part is the change in the depth of the shell's Kohn–Sham level without a hole, and its final-state part is the rest, which is negative where the hole is better screened. Satellites, multiplets and vibrations are left out.", "method": "Plane-wave PAW DFT in VASP 6.6.1, in r²SCAN, HSE06 and PBEsol, all on that one structure, with a cutoff of 450 eV, real-space projectors, Gaussian smearing of 0.05 eV, the Γ point, and the Coulomb kernel cut off across the vacuum. The PAW files are O, Si_GW, H, Al_GW and Cl_GW. Each energy is the difference of two self-consistent total energies, with and without the hole (ΔSCF). The hole is spherical and has no spin, and the rest of the core is frozen. The runs have no spin. The electron leaves the slab. Our own classical correction turns the thin slab, with a hole in every cell, into a thick solid with one hole. It treats the hole as a charge in a layered dielectric (after Komsa and Pasquarello, Phys. Rev. Lett. 110, 095505, 2013), whose permittivity is the slab's own answer to a field in r²SCAN. With a hole the bands' fillings are held, with few or no empty bands, so VASP's warnings of too few bands and of their order are expected. The energy is minimised until a step gains under 3 meV, or for at most 16 steps (twice, if those still gain over 30), in PBEsol from the ground state's orbitals, and then in each other functional from the last one's. That aims at the state which grows out of the ground state, though where the hole pulls an empty level down, electrons can drift into it. Charges are Bader's, from critic2, and count the hole's own. They're only a rough guide to a shift, since a hole makes its atom's basin swell, and the border between two atoms of one element moves easily. So a species' gain of Bader electrons overstates what the hole draws from the slab, most of all where its atom is bonded to the surface. A bond here is a distance within about 0.4 Å of the sum of two covalent radii.", "scale": "The calculation gives only differences, so each functional is made to match one measured line of each element, which no shift depends on: Al 2p3/2 at 72.7 eV from the Fermi level in aluminium (as given by Preobrajenski et al., 2021), with HSE06 made to match r²SCAN on AlCl3 gas instead; Cl 2p3/2 at 207.39 eV in HCl gas (as given by Beach, 1985); O 1s at 539.9 eV in H2O gas (as given by Ozaki et al., 2016); Si 2p3/2 at 107.1 eV in SiH4 gas (our estimate from the 107.3 eV that Ozaki et al., 2016 give for Si 2p, which we take for the doublet's centre). ", "known_errors": "Our lab check was on OH, water and small molecules on oxides, half of them on TiO₂. r²SCAN missed 14 measured shifts between two lines of one element in one sample by 0.30 eV on average, or 11% of their mean size (HSE06 by 0.31 eV and PBEsol by 0.29 eV), and by 1.1 at most, and had the right sign in 14 of the 14 of 0.2 eV or more. It missed 4 distances between lines of unlike elements by 0.34 eV on average, or 0.16% (HSE06 by 0.26 eV and PBEsol by 0.53 eV), and by 0.5 at most. That met our own marks. It had no case like this one, with such a species on this sort of substrate, so these values' errors may be larger. The scale of Al is set in a metallic crystal, and carries over to other materials less well. On such scales r²SCAN's binding energies of gases were off from measurements by -0.1 to +0.1 eV for Sn, -1.2 to -0.3 eV for Ti, -1.1 to -0.3 eV for Cr, +0.3 to +0.4 eV for Fe and +0.2 to +0.9 eV for Co (at most 0.3%), and no other element was tested. A distance between such a line and another element's has that error too, and shifts between like compounds should be surer. On the molecules by which we chose the PAW files, r²SCAN's shifts differed on average from those of all-electron PySCF, whose whole core relaxes, by 0.15 eV for Al (6%; 6 molecules; 0.09 eV in the final-state part alone), 0.09 eV for Cl (3%; 7 molecules; 0.03 eV in the final-state part alone), 0.03 eV for O (2%; 8 molecules; 0.05 eV in the final-state part alone) and 0.18 eV for Si (7%; 6 molecules; 0.11 eV in the final-state part alone). In tests on a few insulators and semiconductors, a line moved by 0.03 eV on average and 0.16 at most with the holes twice as far apart, at the same coverage (21 holes, in PBEsol); by 0.03 eV on average and 0.10 at most with a thicker slab (9 holes, in PBEsol); by 0.01 eV on average and 0.08 at most with a finer k-mesh (15 holes, in PBEsol); by 0.03 eV on average and 0.13 at most with a cutoff of 600 eV and exact projectors (9 holes, in r²SCAN). Between our thin slabs of one compound, the distance of the substrate's own lines from each other varies by up to about 0.4 eV (0.7 in SrTiO₃). No shift of a surface species from a free molecule was checked against measurements, and such a one also has the error of the face's vacuum level. The lines are for this coverage, and include the field of the species in the other cells. In three PBEsol tests outside metals, a quarter of the coverage moved a line by 0.14 to 0.37 eV, or 14 to 27% of the species' change to the vacuum level. A line also depends on its structure: bonds 0.02 Å shorter moved one molecule's Hf 4f by 0.22 eV.", "substrate": {"about": "Its own lines are of a hole on one atom near the clean slab's middle, which is only 4 Å under its outermost atoms, moved by their initial-state shifts to the mean of that element's atoms there.", "binding_energy_eV": {"Si 2p3/2": {"r²SCAN": 108.64, "HSE06": 108.69, "PBEsol": 108.4}, "O 1s": {"r²SCAN": 537.97, "HSE06": 537.95, "PBEsol": 537.94}}, "electronic_permittivity_in_the_slab's_middle_in_r²SCAN": 2.2, "change_of_the_vacuum_level_from_the_clean_face's_in_r²SCAN_eV": 0.54}, "lines": [{"line": "Al 2p3/2", "atom": "Al1", "which_is": "Al in AlCl3, bonded to 3 Cl, and to O of the surface", "atoms_like_it_with_itself": 1, "bond_lengths_ang": {"Cl": [2.09, 2.12, 2.14], "surface O": [1.87]}, "height_over_the_clean_face's_outermost_heavy_atom_ang": 1.7, "binding_energy_eV": {"r²SCAN": 81.06, "HSE06": 81.03, "PBEsol": 80.79}, "shifts": [{"from": "free AlCl3's Al bonded to 3 Cl", "eV": {"r²SCAN": -1.58, "HSE06": -1.61, "PBEsol": -1.62}, "initial-state_part_in_r²SCAN_eV": -0.87, "final-state_part_in_r²SCAN_eV": -0.71}], "in_r²SCAN": {"bader_charge_without_and_with_the_hole_e": [2.41, 2.65], "species'_gain_of_bader_electrons_with_the_hole": 0.13, "correction_for_the_hole's_images_already_included_eV": 2.25}}, {"line": "Cl 2p3/2", "atom": "Cl2", "which_is": "Cl in AlCl3, bonded to Al", "atoms_like_it_with_itself": 1, "bond_lengths_ang": {"Al": [2.09]}, "height_over_the_clean_face's_outermost_heavy_atom_ang": 2.8, "binding_energy_eV": {"r²SCAN": 204.75, "HSE06": 204.74, "PBEsol": 204.76}, "shifts": [{"from": "free AlCl3's Cl bonded to Al", "eV": {"r²SCAN": -1.68, "HSE06": -1.69, "PBEsol": -1.68}, "initial-state_part_in_r²SCAN_eV": -1.12, "final-state_part_in_r²SCAN_eV": -0.56}], "in_r²SCAN": {"bader_charge_without_and_with_the_hole_e": [-0.8, 0.05], "species'_gain_of_bader_electrons_with_the_hole": 0.06, "correction_for_the_hole's_images_already_included_eV": 2.34}}, {"line": "Cl 2p3/2", "atom": "Cl3", "which_is": "Cl in AlCl3, bonded to Al", "atoms_like_it_with_itself": 2, "bond_lengths_ang": {"Al": [2.12]}, "hydrogen_bonds": ["accepted from O, 2.41 Å from the H"], "height_over_the_clean_face's_outermost_heavy_atom_ang": 1.6, "binding_energy_eV": {"r²SCAN": 205.03, "HSE06": 205.01, "PBEsol": 205.02}, "shifts": [{"from": "free AlCl3's Cl bonded to Al", "eV": {"r²SCAN": -1.4, "HSE06": -1.41, "PBEsol": -1.42}, "initial-state_part_in_r²SCAN_eV": -0.66, "final-state_part_in_r²SCAN_eV": -0.74}], "in_r²SCAN": {"bader_charge_without_and_with_the_hole_e": [-0.8, 0.03], "species'_gain_of_bader_electrons_with_the_hole": 0.08, "range_of_the_like_atoms'_initial-state_shifts_from_this_one_eV": [0.0, 0.13], "correction_for_the_hole's_images_already_included_eV": 2.23}}, {"line": "O 1s", "atom": "O4", "which_is": "surface O bonded to H and Si, and to Al of the species", "atoms_like_it_with_itself": 1, "bond_lengths_ang": {"H": [0.99], "Si": [1.7], "species Al": [1.87]}, "hydrogen_bonds": ["donated to O, 1.93 Å from the H"], "height_over_the_clean_face's_outermost_heavy_atom_ang": -0.1, "binding_energy_eV": {"r²SCAN": 540.01, "HSE06": 540.01, "PBEsol": 539.88}, "shifts": [{"from": "the substrate's own line", "eV": {"r²SCAN": 2.04, "HSE06": 2.06, "PBEsol": 1.94}, "initial-state_part_in_r²SCAN_eV": 1.82, "final-state_part_in_r²SCAN_eV": 0.22}], "in_r²SCAN": {"bader_charge_without_and_with_the_hole_e": [-1.55, -0.95], "correction_for_the_hole's_images_already_included_eV": 2.09}}], "agreement_of_the_functionals": {"shifts_whose_sign_they_agree_on": 4, "shifts_whose_sign_they_disagree_on": 0, "their_mean_span": "0.04 eV, or 3% of the shifts' mean size"}, "clean_face's_top_atoms'_binding_energies_in_r²SCAN_eV": ["O bonded to H and Si, 0.3 Å deep: 538.52", "O bonded to 2 Si, 1.3 Å deep: 538.13", "O bonded to 2 Si, 1.9 Å deep: 538.04", "O bonded to 2 Si, 2.9 Å deep: 537.98"], "structure": {"about": "In Å, with z along the outward normal. The atoms with lines are numbered, and the rest of the species and the slab's nearest atoms follow.", "cell_ang": [[12.857, 0.0, 0.0], [-2.052, 12.692, 0.0], [0.0, 0.0, 21.0]], "atoms": ["Al1 0.00 0.00 0.00", "Cl2 1.74 -0.19 1.13", "Cl3 -0.83 1.94 -0.11", "O4 0.47 -0.34 -1.78", "Cl -1.40 -1.59 0.32", "H 0.54 -1.32 -1.94", "Si 0.62 0.57 -3.19", "H -2.87 -0.82 -1.28", "H -2.90 2.57 -1.18", "O 0.81 -0.57 -4.30", "O 1.86 1.57 -3.04", "O -0.74 1.37 -3.46", "O 0.50 -3.23 -2.17", "H 0.12 -3.56 -1.35", "O -3.16 -0.33 -2.06", "O 2.97 -1.77 -3.44", "O -3.54 3.15 -1.62", "Si 1.86 -1.78 -4.61"]}, "run_times": ["the ground state of a slab in VASP, in PBEsol and then r²SCAN and then HSE06, with its answer to a field (116 atoms): 1,066 s on 16 vCPUs (AMD EPYC).", "a core hole of a slab in VASP, in PBEsol and then r²SCAN and then HSE06, 4 runs (116 atoms): 473 to 938 s each on 16 vCPUs (AMD EPYC, Intel Xeon)."]}